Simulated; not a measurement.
{"formula": "MnAsO4", "space_group": "Cmmm", "property": "relaxed structure and formation energy", "method": {"name": "r²SCAN+U (U = 1.7 eV on Mn)", "program": "dft", "known_error": "On oxides and halides with a U in our tests, it missed measured formation enthalpies by 0.03 eV per atom and volumes by 1% on average. Its competing phases and elements may have used any of our builds. Put on one zero, their energies agreed within 0.13 meV per atom in nine of ten, but about one magnetic run in fifty ended in another state."}, "notes": ["A learned potential took the relaxation's first steps, and DFT finished it. No distortion of lower symmetry was looked for, except any that an order of spins or orbitals brings, so the crystal may be unstable against one.", "The hull is built from a list of measured and predicted phases of these elements, in the same method. Most of those were relaxed by a learned potential and then loosely by DFT, which in a few left the potential's cell as it was.", "The energies of the metals with a U, and of O₂, F₂ and Cl₂, each have a shift that is fitted to measured formation enthalpies.", "A label such as O1 counts that element's sites, in the structure's order.", "The formation energy is relative to Mn's fitted energy, black As (not its usual form) and O₂'s fitted energy.", "Its gap is called direct or indirect in the zone of the magnetic cell, which is twice as large as the crystal's primitive cell and folds its bands.", "In our tests on oxides, the gap in r²SCAN with a U missed measured ones by 0.5 eV on average, and was about as often too wide as too narrow.", "r²SCAN+U can choose the wrong magnetic order, or give one to a crystal that really has none."], "caution": "Some of these results are doubtful; see the notes after them.", "values": {"formation_energy_eV_per_atom": -1.668, "energy_above_hull_meV_per_atom": 23, "band_gap_eV": 2.35, "gap_is_direct": false, "least_direct_gap_eV": 2.41, "density_g_per_cm3": 5.31, "volume_Å3_per_atom": 10.11, "magnetic_order": "antiferromagnetic", "kind_of_order_is_decided_in_this_method": true, "net_moment_μB_per_formula_unit": 0.0, "dimensions_of_bonding": 3, "is_polar": false, "nearest_neighbours_Å": {"As–O": 1.84, "Mn–O": 1.89}, "neighbours": {"Mn": "6 O (4 at 1.89 and 2 at 2.27 Å) [MnO₆ octahedron, uneven bonds, angles 84 to 96°]", "As": "6 O (2 at 1.84 and 4 at 1.85 Å) [AsO₆ octahedron, angles 81 to 99°]", "O1": "1 As at 1.84 Å and 2 Mn at 1.89 Å", "O2": "2 As at 1.85 Å (99° apart) and 1 Mn at 2.27 Å"}, "shortest_distances_of_other_pairs_Å": {"Mn–Mn": 2.81}, "lowest_mixture_of_other_formulas": [{"formula": "MnAs2O6", "space_group": "P-31m", "share_of_atoms": 0.75, "formation_energy_eV_per_atom": -1.639, "structure_is_from": "the Materials Project"}, {"formula": "MnO2", "space_group": "P4_2/mnm", "share_of_atoms": 0.25, "formation_energy_eV_per_atom": -1.836, "structure_is_from": "the Materials Project"}], "energy_above_that_mixture_meV_per_atom": 20}, "measured": ["Measured on MnAsO4 (P21/c): volume 11.89 Å³/atom (293 K, diffraction)."], "structure": {"cell": {"a": 6.214, "b": 6.95, "c": 2.809}, "sites": [["Mn", "2a", 0, 0, 0], ["As", "2c", 0.5, 0, 0.5], ["O", "4h", 0.204, 0, 0.5], ["O", "4i", 0, 0.327, 0]], "relaxed_in": "r²SCAN+U (U = 1.7 eV on Mn)", "before_relaxation": {"source": "a calculated one from the Open Quantum Materials Database", "space_group": "Cmmm", "cell": {"a": 6.237, "b": 6.9, "c": 2.845}, "sites": [["Mn", "2a", 0, 0, 0], ["As", "2c", 0.5, 0, 0.5], ["O", "4h", 0.2034, 0, 0.5], ["O", "4i", 0, 0.3242, 0]]}}, "notes_on_the_results": {"notes": ["Through its 6 O, Mn shares edges with 2 Mn, and corners with 8 As. Through its 6 O, As shares edges with 2 As, and corners with 8 Mn.", "The crystal lies 23 meV per atom above another structure of this formula, a measured one (COD 4344916) in space group P2_1/c. That structure has a formation energy of −1.692 eV per atom and 12.0 Å³ per atom, and is listed with 24 atoms in its primitive cell. On its own mesh of k-points, that structure's gap is 1.4 eV in r²SCAN+U (a full calculation may find another magnetic order, and a gap that differs by about 1 eV).", "Occupations of the d shells' natural orbitals, out of 1 for each spin, with U = 1.7 eV on Mn: Mn, majority 1.00 × 2, 0.99, 0.98, 0.43 and minority 0.26, 0.13, 0.09, 0.08, 0.07.", "The electrons with a U may settle in several states, and this is the lowest that a search found in this cell."]}, "run_times": {"relaxation_and_ground_state": ["The learned potential PET-OMat, first guess at the structure, which DFT may not use (6 atoms): 12 s on 4 vCPUs (AMD EPYC).", "r²SCAN+U single point, 17 runs (spin-polarised): from 5 s (6 atoms, 180 k-points, light settings) to 18 s (24 atoms, 48 k-points, light settings) on 4 vCPUs (AMD EPYC), summing to 2.5 min.", "r²SCAN+U single point (12 atoms, 320 k-points, spin-polarised): 9 s on 16 vCPUs (AMD EPYC).", "r²SCAN+U search for the lowest filling of the orbitals, 2 runs (spin-polarised, light settings): 4 s (6 atoms, 45 k-points) and 6 s (12 atoms, 36 k-points) on 4 vCPUs (AMD EPYC).", "r²SCAN+U relaxation (6 atoms, 144 k-points, spin-polarised, 7 steps): 12 s on 4 vCPUs (AMD EPYC).", "r²SCAN+U relaxation (12 atoms, 80 k-points, spin-polarised, 7 steps): 12 s on 16 vCPUs (AMD EPYC).", "r²SCAN+U single point with band energies, 3 runs (12 atoms, 320 k-points, spin-polarised): from 8 s (bands at 17 k-points) to 12 s (bands at 144 k-points) on 16 vCPUs (AMD EPYC), summing to 30 s.", "Together these used 26 vCPU-minutes."]}}